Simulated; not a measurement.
{"formula": "Sr2Au6InGa", "space_group": "C2/m", "property": "Bader charges", "method": {"name": "r²SCAN, with Bader's analysis of the density", "program": "our DFT code", "known_error": "In our tests on over 100 crystals, our DFT code's and VASP's mean charges of an element differed by 0.01 e in the median, and by about 0.3 e at most, in perchlorates, where our DFT code's match a calculation with all the electrons."}, "notes": ["Sites are numbered by element in the order of the structure's list, and are given only where an element's atoms differ by 0.05 e or more.", "A Bader charge is not an oxidation state: in a salt it's usually smaller, and in an alloy it also counts how the atoms share the space.", "Our own script averages the atoms' charges, and gives any maximum of the density on a bond between two like atoms of a non-metal or metalloid to those atoms.", "Electrons between the atoms, as in an electride, count as an atom's unless the density has a maximum there.", "The values leave out spin–orbit coupling."], "values": {"mean_charges_e": {"Sr": 1.5, "Au": -0.67, "In": 0.5, "Ga": 0.54}, "charges_of_unlike_sites_e": {"Au1": -0.62, "Au2": -0.7}, "mean_basin_volumes_Å3": {"Sr": 20.2, "Au": 27.3, "In": 21.5, "Ga": 15.6}}, "structure": {"cell": {"a": 12.876, "b": 5.647, "c": 9.011, "beta": 132.58}, "sites": [["Sr", "4i", 0.2518, 0, 0.7936], ["Au", "4i", 0.2528, 0, 0.3982], ["Au", "8j", -0.0001, 0.2508, 0.7395], ["In", "2a", 0, 0, 0], ["Ga", "2d", 0, 0.5, 0.5]], "relaxed_in": "r²SCAN", "starting_structure": "a calculated one from the Alexandria database"}, "ground_state": {"method": "r²SCAN", "program": "our DFT code", "energy_above_hull_meV_per_atom": 90, "magnetic_order": "none"}, "run_times": {"this_property": ["Our DFT code, r²SCAN single point with Bader charges (10 atoms, 384 k-points): 32 s on 16 vCPUs (Intel Xeon)."]}}